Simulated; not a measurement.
{"formula": "TiCoIrSi", "space_group": "F-43m", "property": "magnetic ordering temperature, exchange couplings and magnons", "method": {"name": "r²SCAN linear response, with a classical Monte Carlo", "program": "The DFT code and UppASD 6.0.2"}, "notes": ["The spins are turned slightly, with all the electrons free to relax, and the energy is mapped on E = −Σ J e·e over pairs of unit vectors, so a positive J favours parallel spins.", "The magnons are from linear spin-wave theory without anisotropy.", "The Curie–Weiss temperature is much rougher than an ordering temperature, and can have the wrong sign where couplings compete.", "A coupling's neighbours are the number of such pairs that an atom of its first site has, on average.", "With the same couplings, quantum spins S would have mean-field and Curie–Weiss temperatures (S + 1)/S times as large as these classical ones.", "The values leave out spin–orbit coupling.", "The remaining notes are on the crystal's structure and ground state.", "r²SCAN puts the magnetic metals Cr, Fe and Co too low in energy beside many of their compounds, so one that has been made can seem unstable, most of all where that element is among its competing phases.", "r²SCAN can choose the wrong magnetic order, or give one to a crystal that really has none."], "caution": "The crystal's structure or ground state is in some doubt; see the notes after the results.", "values": {"curie_temperature_K": 241, "mean_field_temperature_K": 277, "curie_weiss_temperature_K": 277, "model_keeps_the_order": true, "magnon_bandwidth_meV": 84, "spin_wave_stiffness_meV_Å2": 300, "exchange_stiffness_pJ_per_m": 4.6, "mean_spins_with_what_they_induce_μB": {"Co": 2.0}, "chief_couplings": [{"pair": "Co–Co", "distance_Å": 4.2, "neighbours": 12, "J_meV": 4.39}, {"pair": "Co–Co", "distance_Å": 5.93, "neighbours": 6, "J_meV": 1.32}, {"pair": "Co–Co", "distance_Å": 7.27, "neighbours": 24, "J_meV": 0.44}]}, "structure": {"cell": {"a": 5.933}, "sites": [["Ti", "4a", 0, 0, 0], ["Co", "4c", 0.25, 0.25, 0.25], ["Ir", "4d", 0.75, 0.75, 0.75], ["Si", "4b", 0.5, 0.5, 0.5]], "relaxed_in": "r²SCAN", "starting_structure": "a calculated one from the Open Quantum Materials Database"}, "ground_state": {"method": "r²SCAN", "program": "dft", "energy_above_hull_meV_per_atom": 24, "magnetic_order": "ferromagnetic"}, "notes_on_the_results": {"notes": ["In this calculation it is an insulator, with a gap of 0.29 eV. That is judged on a k-mesh, between whose points so narrow a gap may close. The moments on Ti (0.13 μB) and Ir (0.23 μB) count as induced, and not as spins. Induced moments are by Hirshfeld's partitioning.", "All of one atom's couplings add up to: Co +71.7 meV. The model fades them out between 7 and 14 Å, and each sum is of the faded ones, though the chief couplings are given whole.", "In the model this order is stable against every small turn, so no spiral, canting or other order lies lower.", "The response is on a k-mesh of 512 points, with a smearing of 0.05 eV.", "The remaining notes are on the crystal's structure and ground state.", "Calculated moments can open a gap as narrow as this crystal's in one that is really a metal, as r²SCAN's do in TaSe₂, though a real gap may also be wider."]}, "run_times": {"this_property": ["r²SCAN single point (4 atoms, 7×7×7 k-mesh, spin-polarised, light settings): 9 s on 4 vCPUs (Intel Xeon).", "r²SCAN single point with exchange couplings (4 atoms, 8×8×8 k-mesh, spin-polarised): 3.9 min on 4 vCPUs (Intel Xeon).", "UppASD, classical Heisenberg Monte Carlo temperature scan with the model's ground state and spin waves (1 spin and 112 couplings per cell, supercells of some thousands of spins): 3.2 min on 2 vCPUs (AMD EPYC).", "Together these used 23 vCPU-minutes."]}}